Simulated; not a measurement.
{"formula": "FeSO4·H2O", "space_group": "C2/c", "property": "formation and cohesive energy", "units": {"formation energy": "eV per atom", "cohesive energy": "eV per atom"}, "notes": ["The measured volume is a single paper's, mostly at room temperature, and other papers' can differ from it by 1 or 2%.", "These energies are for 0 K, without zero-point motion, and without spin–orbit coupling unless their method names it.", "The starting structure is a measured one from the Crystallography Open Database, with 18 atoms in the primitive cell.", "The ground states with a U are in r²SCAN+U (U = 2.5 eV on Fe) and PBE+U (U = 3.5 eV on Fe).", "Each ground state has the lowest of a few collinear magnetic orders, which needn't be the real crystal's.", "A method without structure_from relaxed the crystal itself. Its time sums all of its runs on this crystal, with any search of magnetic orders. A method with structure_from starts from that ground state, whose runs its time leaves out, and so does one with relaxed_again_from, which then relaxes the crystal by its own method. Runs on elements and free atoms, which many crystals share, are mostly left out too. Machines differ, so like runs' times can differ severalfold. K-points are counted before symmetry."], "caution": "Some of these results are doubtful; see the notes after them.", "calculated": {"the local density approximation": [{"method": "LDA", "program": "our DFT code", "notes": ["The ground state's runs didn't search the filling of the open d or f shell, so a state of lower energy, perhaps with a gap, may have been missed.", "Its PAW files were made for PBE, and in tests two programs' LDA formation energies typically differed by 0.01 eV per atom, and by 0.02 in oxides."], "values": {"formation energy": -1.421}, "volume_above_measured_percent": -6.8, "magnetic_order": "antiferromagnetic", "vCPU_hours": 3.4, "longest_run": "Our DFT code, LDA single point with band energies (36 atoms, 384 k-points, bands at 191 k-points, spin-polarised): 2.2 min on 16 vCPUs (AMD EPYC)"}], "GGAs": [{"method": "BLYP", "program": "our DFT code", "values": {"formation energy": -1.122}, "volume_above_measured_percent": 9.7, "magnetic_order": "antiferromagnetic", "vCPU_hours": 1.3, "longest_run": "Our DFT code, BLYP single point with band energies (36 atoms, 96 k-points, bands at 122 k-points, spin-polarised): 47 s on 16 vCPUs (AMD EPYC)"}, {"method": "PBE", "program": "our DFT code", "values": {"formation energy": -1.164}, "volume_above_measured_percent": 5.5, "magnetic_order": "antiferromagnetic", "vCPU_hours": 1.1, "longest_run": "Our DFT code, PBE single point with band energies (36 atoms, 120 k-points, bands at 128 k-points, spin-polarised): 35 s on 16 vCPUs (AMD EPYC)"}, {"method": "PBEsol", "program": "our DFT code", "values": {"formation energy": -1.24}, "volume_above_measured_percent": -0.5, "magnetic_order": "antiferromagnetic", "vCPU_hours": 1.0, "longest_run": "Our DFT code, PBEsol single point with band energies (36 atoms, 120 k-points, bands at 127 k-points, spin-polarised): 33 s on 16 vCPUs (AMD EPYC)", "notes_on_the_results": {"notes": ["Its formation energy is from hcp Fe (space group P6_3/mmc, antiferromagnetic in PBEsol, unlike the real metal; PBEsol puts this form 37 meV per atom lower than bcc Fe), H₂ molecules, orthorhombic S₈ (space group Fddd) and O₂ molecules."]}}, {"method": "revPBE", "program": "our DFT code", "values": {"formation energy": -1.039}, "volume_above_measured_percent": 10.9, "magnetic_order": "antiferromagnetic", "vCPU_hours": 1.2, "longest_run": "Our DFT code, revPBE single point with band energies (36 atoms, 96 k-points, bands at 128 k-points, spin-polarised): 72 s on 16 vCPUs (Intel Xeon)"}, {"method": "RPBE", "program": "our DFT code", "values": {"formation energy": -1.04}, "volume_above_measured_percent": 12.3, "magnetic_order": "antiferromagnetic", "vCPU_hours": 1.3, "longest_run": "Our DFT code, RPBE single point with band energies (36 atoms, 96 k-points, bands at 122 k-points, spin-polarised): 38 s on 16 vCPUs (AMD EPYC)"}], "GGAs with dispersion forces": [{"method": "BEEF-vdW", "program": "VASP 6.6.1", "values": {"formation energy": -1.155}, "volume_above_measured_percent": 7.1, "magnetic_order": "antiferromagnetic"}, {"method": "optB88-vdW", "program": "VASP 6.6.1", "values": {"formation energy": -1.254}, "volume_above_measured_percent": 0.2, "magnetic_order": "antiferromagnetic"}, {"method": "PBE+D3", "program": "our DFT code", "caution": "Some of these results are doubtful; see the notes after them.", "values": {"formation energy": -1.221}, "volume_above_measured_percent": 0.8, "magnetic_order": "antiferromagnetic", "vCPU_hours": 1.2, "longest_run": "Our DFT code, PBE+D3 single point with band energies (36 atoms, 120 k-points, bands at 128 k-points, spin-polarised): 46 s on 16 vCPUs (AMD EPYC)"}, {"method": "rev-vdW-DF2", "program": "VASP 6.6.1", "values": {"formation energy": -1.221}, "volume_above_measured_percent": 0.1, "magnetic_order": "antiferromagnetic"}, {"method": "revPBE+D3", "program": "our DFT code", "caution": "Some of these results are doubtful; see the notes after them.", "values": {"formation energy": -1.153}, "volume_above_measured_percent": 0.8, "magnetic_order": "antiferromagnetic", "vCPU_hours": 0.99, "longest_run": "Our DFT code, revPBE+D3 single point with band energies (36 atoms, 120 k-points, bands at 128 k-points, spin-polarised): 34 s on 16 vCPUs (AMD EPYC)"}, {"method": "rVV10", "program": "VASP 6.6.1", "values": {"formation energy": -1.234}, "volume_above_measured_percent": 1.1, "magnetic_order": "antiferromagnetic"}, {"method": "vdW-DF-cx", "program": "VASP 6.6.1", "values": {"formation energy": -1.202}, "volume_above_measured_percent": -0.5, "magnetic_order": "antiferromagnetic"}, {"method": "vdW-DF2", "program": "VASP 6.6.1", "values": {"formation energy": -1.202}, "volume_above_measured_percent": 6.8, "magnetic_order": "antiferromagnetic"}, {"method": "vdW-DF3-opt2", "program": "VASP 6.6.1", "values": {"formation energy": -1.252}, "volume_above_measured_percent": -0.8, "magnetic_order": "antiferromagnetic"}], "meta-GGAs": [{"method": "LAK", "program": "VASP 6.6.1", "values": {"formation energy": -1.416}, "volume_above_measured_percent": 0.7, "magnetic_order": "antiferromagnetic"}, {"method": "MS2", "program": "VASP 6.6.1", "values": {"formation energy": -1.233}, "volume_above_measured_percent": 1.2, "magnetic_order": "antiferromagnetic"}, {"method": "revTPSS", "program": "VASP 6.6.1", "notes": ["In our tests this functional took one or more elements, which it isn't run on, to energies that seem too low by over 0.1 eV per atom. A compound could do the same."], "values": {"formation energy": -1.102}, "volume_above_measured_percent": 3.6, "magnetic_order": "antiferromagnetic"}, {"method": "r²SCAN", "program": "our DFT code", "values": {"formation energy": -1.354, "cohesive energy": 4.3}, "volume_above_measured_percent": 0.1, "magnetic_order": "antiferromagnetic", "vCPU_hours": 0.97, "longest_run": "Our DFT code, r²SCAN single point with band energies (36 atoms, 120 k-points, bands at 75 k-points, spin-polarised): 33 s on 16 vCPUs (AMD EPYC)"}, {"method": "r²SCAN", "program": "VASP 6.6.1", "values": {"formation energy": -1.353, "cohesive energy": 4.27}, "volume_above_measured_percent": 0.1, "magnetic_order": "antiferromagnetic"}, {"method": "r²SCAN+D3", "program": "our DFT code", "caution": "Some of these results are doubtful; see the notes after them.", "values": {"formation energy": -1.384}, "volume_above_measured_percent": -1.9, "magnetic_order": "antiferromagnetic", "vCPU_hours": 0.96, "longest_run": "Our DFT code, r²SCAN+D3 single point with band energies (36 atoms, 120 k-points, bands at 75 k-points, spin-polarised): 30 s on 16 vCPUs (AMD EPYC)"}, {"method": "r²SCAN+D4", "program": "our DFT code", "values": {"formation energy": -1.389}, "volume_above_measured_percent": -1.7, "magnetic_order": "antiferromagnetic", "vCPU_hours": 0.97, "longest_run": "Our DFT code, r²SCAN+D4 single point with band energies (36 atoms, 120 k-points, bands at 75 k-points, spin-polarised): 30 s on 16 vCPUs (AMD EPYC)"}, {"method": "r²SCAN+rVV10", "program": "our DFT code", "values": {"formation energy": -1.391, "cohesive energy": 4.38}, "volume_above_measured_percent": -2.5, "magnetic_order": "antiferromagnetic", "vCPU_hours": 1.1, "longest_run": "Our DFT code, r²SCAN+rVV10 single point with band energies (36 atoms, 120 k-points, bands at 18 k-points, spin-polarised): 36 s on 16 vCPUs (Intel Xeon)"}], "functionals with a Hubbard U": [{"method": "PBE+U", "program": "our DFT code", "is_fitted_to_such_measurements": true, "notes": ["The reference energies of O₂, F₂, Cl₂ and each metal with a U, and most values of U, were fitted to measured formation enthalpies, which may have included this crystal's."], "values": {"formation energy": -1.585}, "volume_above_measured_percent": 6.7, "magnetic_order": "antiferromagnetic", "vCPU_hours": 1.1, "longest_run": "Our DFT code, PBE+U search for the lowest filling of the orbitals (18 atoms, 18 k-points, spin-polarised, light settings): 48 s on 4 vCPUs (AMD EPYC)"}, {"method": "r²SCAN+U", "program": "our DFT code", "is_fitted_to_such_measurements": true, "notes": ["The reference energies of O₂, F₂, Cl₂ and each metal with a U, and most values of U, were fitted to measured formation enthalpies, which may have included this crystal's."], "values": {"formation energy": -1.484}, "volume_above_measured_percent": 0.9, "magnetic_order": "antiferromagnetic", "vCPU_hours": 1.4, "longest_run": "Our DFT code, r²SCAN+U search for the lowest filling of the orbitals (18 atoms, 18 k-points, spin-polarised, light settings): 88 s on 4 vCPUs (AMD EPYC)"}], "hybrid functionals": [{"method": "B3LYP", "program": "our DFT code", "values": {"formation energy": -1.381}, "volume_above_measured_percent": 6.1, "magnetic_order": "antiferromagnetic", "vCPU_hours": 6.8, "longest_run": "Our DFT code, B3LYP single point (36 atoms, 24 k-points, spin-polarised): 6.8 min on 16 vCPUs (AMD EPYC)"}, {"method": "HSE06", "program": "our DFT code", "values": {"formation energy": -1.424}, "volume_above_measured_percent": 3.1, "magnetic_order": "antiferromagnetic", "vCPU_hours": 7.1, "longest_run": "Our DFT code, HSE06 single point (36 atoms, 24 k-points, spin-polarised): 8.4 min on 16 vCPUs (AMD EPYC)"}, {"method": "HSE06+D3", "program": "our DFT code", "caution": "Some of these results are doubtful; see the notes after them.", "values": {"formation energy": -1.472}, "volume_above_measured_percent": -1.4, "magnetic_order": "antiferromagnetic", "vCPU_hours": 6.9, "longest_run": "Our DFT code, HSE06+D3 single point (36 atoms, 24 k-points, spin-polarised): 10 min on 16 vCPUs (Intel Xeon)"}, {"method": "HSEsol", "program": "our DFT code", "values": {"formation energy": -1.49}, "volume_above_measured_percent": -1.2, "magnetic_order": "antiferromagnetic", "vCPU_hours": 23, "longest_run": "Our DFT code, HSEsol relaxation (36 atoms, 24 k-points, spin-polarised, 8 steps): 35 min on 16 vCPUs (AMD EPYC)"}, {"method": "PBE0", "program": "our DFT code", "values": {"formation energy": -1.428}, "volume_above_measured_percent": 3.0, "magnetic_order": "antiferromagnetic", "vCPU_hours": 7.8, "longest_run": "Our DFT code, PBE0 relaxation (18 atoms, 48 k-points, spin-polarised, 9 steps): 8.1 min on 16 vCPUs (Intel Xeon)"}, {"method": "r²SCAN0", "program": "our DFT code", "values": {"formation energy": -1.542}, "volume_above_measured_percent": -0.4, "magnetic_order": "antiferromagnetic", "vCPU_hours": 8.6, "longest_run": "Our DFT code, r²SCAN0 single point (36 atoms, 24 k-points, spin-polarised): 16 min on 16 vCPUs (AMD EPYC)"}, {"method": "r²SCANh", "program": "our DFT code", "values": {"formation energy": -1.433}, "volume_above_measured_percent": -0.2, "magnetic_order": "antiferromagnetic", "vCPU_hours": 6.1, "longest_run": "Our DFT code, r²SCANh single point (36 atoms, 24 k-points, spin-polarised): 8.6 min on 16 vCPUs (AMD EPYC)"}]}, "without_a_value": [{"methods": ["SCAN in VASP"], "why": "Our set-up doesn't run it."}, {"methods": ["AM05 in VASP"], "why": "It ran, and gave no value of this that we count. Its report says: Elemental S couldn't be calculated in AM05, so there is no formation energy."}, {"methods": ["optB86b-vdW in VASP"], "why": "It ran, and gave no value of this that we count. Its report says: Elemental Fe couldn't be calculated in optB86b-vdW, so there is no formation energy."}, {"methods": ["OFR2 in VASP"], "why": "Our set-up doesn't run it."}], "notes_on_the_results": {"notes_on_several_methods": [{"methods": ["PBE+D3", "revPBE+D3", "r²SCAN+D3", "HSE06+D3"], "note": "D3's coefficients change steeply with this crystal's size, which may have given it a false cell, energy, modulus or magnetic order."}]}}